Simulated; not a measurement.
{"formula": "BaSm2PtO5", "space_group": "P4/mbm", "property": "point defect", "of": {"defect": "interstitial H"}, "method": {"name": "r²SCAN supercell at one k-point, searched from several starting structures in PBEsol, relaxed in VASP, given its energies by single points in our DFT code, corrected for its size, and set against HSE06's band edges", "program": "VASP 6.6.1 for the supercells' structures, with our DFT code for their energies, our DFT code for the band edges and the permittivity, and pydefect 0.10.1 for the correction", "known_error": "Hydrogen's levels were 0.07 eV from measured ones on average in eight semiconductors, though in wide gaps it came out deep where a shallow state is also seen; formation energies were 0.5 eV off for Schottky and Frenkel pairs, nearly all in halides, and a like calculation of neutral oxygen vacancies was 0.8 eV off. All those tests but the oxygen vacancies' had VASP's energies for the supercells, and not our DFT code's. The cells weren't relaxed again in our DFT code, which would usually change the energies only slightly."}, "notes": ["Charges from +1 to −3 were calculated, in a supercell of 72 atoms whose images lie 11.1 Å apart. There, at one mean-value k-point, away from Γ, VASP relaxed 19 defect structures with PBEsol, and then, with r²SCAN, the best at each charge that the defect held. A relaxation stops, often at its first step in the second functional, once it is predicted to gain under 4 meV more in the first or 8 meV in the second, and that gain is counted. One that runs out of steps may have up to 50 meV left. The size correction (after Kumagai and Oba) uses a static permittivity of 23 to 24 by axis.", "A charge more negative than −1 would be unusual for this defect, and isn't counted. Its last electrons may be trapped on the host's atoms beside it. Whether a charge more negative than −1 is stable isn't known, since that turns on an energy that this method can't give.", "Only its likeliest places were calculated, so a lower one may have been missed. Only the nearest neighbours are listed, so longer bonds may be left out. In such a compound of Pt, HSE06's gap may be too wide as well as too narrow, and the levels' depths err with it. The edges' error also passes into the formation energies of charged states, and of those with a shallow or localised carrier.", "The remaining notes are on the crystal's structure and ground state.", "Sm is calculated as trivalent, with its 4f electrons held in the core, so their moment and levels are left out. Its PAW file is pslibrary's, regenerated with an added f projector that was set by agreement with VASP.", "Sm's empty 4f level may really lie below the conduction band, and narrow the gap.", "The gap in r²SCAN is usually too narrow, unless a real 4f level lies inside it.", "With spin–orbit coupling a gap in r²SCAN is usually too narrow, so it needn't be nearer the real one than the gap without.", "The ground state's values with spin–orbit coupling are our DFT code's without it, plus the changes that VASP finds in r²SCAN, since our DFT code can't add it with our PAW files that hold 4f electrons in the core."], "caution": "Some of these results are doubtful; see the notes after them.", "values": {"host_band_gap_eV": 3.9, "stable_charges": [1, -1], "further_charges_may_be_stable": true, "transition_levels": [{"charges": "+1/-1", "above_valence_band_eV": 2.8, "below_conduction_band_eV": 1.1}], "formation_energy_with_fermi_level_at_valence_band_top_eV": {"+1": -0.64, "-1": 4.96}, "formation_energy_with_fermi_level_in_mid_gap_eV": 1.31, "growth_for_these_energies": {"favours_the_defect": "most", "chemical_potentials_from_elements_at_0_K_eV": {"H": -1.03}, "in_equilibrium_with": ["elemental Pt", "solid Sm₂O₃ from the Materials Project", "solid Ba(OH)₂ from the Materials Project"]}}, "structure": {"cell": {"a": 6.683, "c": 5.915}, "sites": [["Ba", "2a", 0, 0, 0], ["Sm", "4h", 0.1734, 0.6734, 0.5], ["Pt", "2d", 0, 0.5, 0], ["O", "2b", 0, 0, 0.5], ["O", "8k", 0.3603, 0.8603, 0.256]], "relaxed_in": "r²SCAN", "starting_structure": "a measured one from the Crystallography Open Database"}, "ground_state": {"method": "r²SCAN", "program": "our DFT code", "energy_above_hull_meV_per_atom": 0, "magnetic_order_without_4f_moments": "none"}, "notes_on_the_results": {"notes": ["Aligned by the mean electrostatic potential, HSE06's valence-band top lies 0.82 eV below r²SCAN's, and its conduction-band bottom 0.17 eV above r²SCAN's, whose gap is 2.91 eV with the supercell's settings. These values leave out spin–orbit coupling, which narrows the ground state's gap by 0.14 eV. The 4f electrons of Sm are held in the core, so any band edge, level or trapping that they would bring is left out. Unless it is said below, a deep level stays put while those edges move, so its depth changes by that edge's shift.", "The formation energies and levels are from single points in our DFT code with r²SCAN, at the same k-point, on the structures that VASP relaxed: the perfect cell's and the defect's at charges of +1, 0, −1, −2 and −3, and also as the trapped electron distorts it. The elements' energies are our DFT code's too, as the chemical potentials are. The structures, the spins, the orbitals that decide which states count and the relaxation that follows a capture are VASP's. So are r²SCAN's own gap and band edges above. Our DFT code holds the 4f electrons of Sm in the core too, with an f projector that was set by agreement with VASP.", "The level (+1/−1) takes more than one electron at once, but there the charge 0 lies 0.09 eV higher with its electron self-trapped (and its self-interaction taken out), so near that a negative U isn't shown.", "At a charge of +1, it has 1 O at 0.98 Å. At a charge of −1, it has 1 Pt at 1.95 Å, 1 Sm at 2.24 Å, 1 O at 2.27 Å and 2 Ba at 2.50 Å. At a charge of −2, with one unpaired electron and 63% of the atoms' spin on one Pt, it has 1 Pt at 1.83 Å, 1 Sm at 2.29 Å and 2 Ba at 2.51 Å. At a charge of −3, it has 1 Pt at 1.87 Å, 1 Sm at 2.37 Å and 2 Ba at 2.47 to 2.52 Å.", "From H₂ gas at 1000 K and 1 bar, whatever else that would form, H⁺ costs −0.96 eV with the Fermi level at the valence-band top.", "The following capture's numbers are only for information, and aren't settled, since one of its two states is never stable. At a charge of 0 the defect can capture a hole from the valence-band top, which frees 2.88 eV. The atoms then move, by 2.5 amu^½ Å in mass-weighted distance, and give 1.20 eV to phonons, so the emission peaks at 1.69 eV. Of that relaxation, 0.26 eV is the correction for the cell's size, mostly for the ions' polarisation beyond it. The motion and its forces are only those within the cell. By the forces that set off that motion, the phonons' mean energy is 68 meV, and so the Huang–Rhys factor is 18. That makes the band 0.67 eV wide at half its height in the cold, and 0.72 eV at 300 K. The two states' parabolas cross 0.60 eV up, which is the classical barrier to capture without light. Any error in HSE06's gap passes into these energies. This capture is at the level (+1/0), 2.88 eV above the valence-band top and 1.02 eV below the conduction-band bottom. That isn't among the levels above, since the state at a charge of 0 misses being stable by 0.09 eV where it comes nearest. In that state the electron traps itself. 56% of its orbital is on one Pt, with 22% in all on two O nearby. The Pt's 4 bonds to O, of 2.02 Å, lengthen by between 0.07 and 0.19 Å.", "These numbers aren't settled, and are only for information. With the Fermi level at the valence-band top, the formation energy came out at 8.69 eV at a charge of −2 and 12.43 eV at −3. Counted from the valence-band top, the runs put the level (−1/−2) at 3.73 eV and the level (−2/−3) at 3.75 eV.", "With the Fermi level at the valence-band top, the formation energy is 2.25 eV at a charge of 0. By these runs that charge is never stable.", "H₂ and O₂ are taken as no richer than at 1000 K and 1 bar, and all else is at 0 K. Steam and hydrogen's other gaseous compounds are counted only as solids at 0 K, so in a crystal that hydrogen reduces easily the true formation energy is higher. With the Fermi level less than 0.64 eV above the valence-band top its energy is below zero, so it would form until it had pushed the Fermi level back.", "The remaining notes are on the crystal's structure and ground state.", "The ground state's band edges weren't searched for again with spin–orbit coupling, so its gap with that may be too wide."]}, "run_times": {"this_property": ["Our DFT code, r²SCAN single point (18 atoms, 36 k-points): 8 s on 4 vCPUs (AMD EPYC).", "Our DFT code, HSE06 single point with band energies (18 atoms, 36 k-points, bands at 3 k-points): 2.1 min on 16 vCPUs (AMD EPYC).", "Our DFT code, r²SCAN single point with band energies (18 atoms, 5×5×5 k-mesh, bands at 4 k-points): 15 s on 4 vCPUs (AMD EPYC).", "Our DFT code, r²SCAN DFPT Γ-point phonons, permittivity and Born charges with their ground state (18 atoms, 36 k-points, 128-point k-mesh for the field's response in a reduced basis): 4.1 min on 16 vCPUs (AMD EPYC).", "pydefect, finite-size charge corrections, 26 runs: 2 to 3 s each on 4 vCPUs, summing to 63 s.", "Our DFT code, r²SCAN single point, 7 runs (1 k-point): from 17 s (73 atoms, charged cell) to 34 s (73 atoms, spin-polarised) on 16 vCPUs (Intel Xeon), summing to 2.6 min.", "Our DFT code, r²SCAN single point with band energies (18 atoms, 5×5×5 k-mesh, bands at 14 k-points): 32 s on 16 vCPUs (Intel Xeon).", "Its runs, timed or not, include those on the perfect crystal, and any on an element, but not those behind its hull of competing phases."]}}